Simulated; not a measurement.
{"formula": "C11H18O3S2", "space_group": "P2_1", "property": "band gap", "method": {"name": "HSE06, without phonons or spin–orbit coupling, but for the values that name the coupling", "program": "dft", "known_error": "In our tests on crystals of molecules or rare-gas atoms, HSE06's gap was 2 to 4.6 eV narrower than our G₀W₀'s and 3.8 narrower than one measured band gap, though 0.3 above one edge of absorption."}, "notes": ["Coordinates of k are in the reciprocal axes of the conventional cell."], "values": {"band_gap_eV": 5.12, "gap_type": "direct", "valence_top_at": "zone-boundary point k = (0.5, 0, −0.5)", "conduction_bottom_at": "zone-boundary point k = (0.5, 0, −0.5)", "least_direct_gap_eV": 5.12, "band_gap_with_spin_orbit_eV": 5.12}, "structure": {"cell": {"a": 6.392, "b": 9.475, "c": 9.966, "beta": 99.81}, "sites": [["C", "2a", -0.0063, 0.0143, 0.2505], ["C", "2a", 0.1546, 0.3895, 0.7846], ["C", "2a", 0.1931, 0.3088, 0.6592], ["C", "2a", 0.2078, 0.8768, 0.4743], ["C", "2a", 0.2047, 1, 0.9369], ["C", "2a", 0.2841, 0.4089, 0.3058], ["C", "2a", 0.318, 0.7487, 0.9913], ["C", "2a", 0.3223, 0.8736, 0.8959], ["C", "2a", 0.3933, 0.3247, 0.2081], ["C", "2a", 0.3991, 0.7717, 0.7018], ["C", "2a", 0.4152, 0.8318, 0.561], ["H", "2a", 0.0069, 0.0753, 0.1597], ["H", "2a", 0.0649, 0.5858, 0.6784], ["H", "2a", 0.0405, 0.9719, 0.9414], ["H", "2a", 0.0932, 0.3189, 0.8557], ["H", "2a", 0.1238, 0.9492, 0.5321], ["H", "2a", 0.1542, 0.72, 0.9966], ["H", "2a", 0.1701, 0.3416, 0.3469], ["H", "2a", 0.2078, 0.0851, 0.8638], ["H", "2a", 0.2551, 0.3799, 0.5888], ["H", "2a", 0.2045, 0.5033, 0.2605], ["H", "2a", 0.3076, 0.4298, 0.8372], ["H", "2a", 0.3086, 0.2238, 0.6855], ["H", "2a", 0.2806, 0.0347, 0.0379], ["H", "2a", 0.2938, 0.2396, 0.1576], ["H", "2a", 0.3965, 0.6566, 0.9569], ["H", "2a", 0.3961, 0.7758, 0.0941], ["H", "2a", 0.3838, 0.6568, 0.6995], ["H", "2a", 0.4933, 0.751, 0.5071], ["O", "2a", 0.2345, 0.8365, 0.7591], ["O", "2a", 0.4506, 0.4526, 0.4122], ["O", "2a", 0.4653, 0.4144, 0.1109], ["S", "2a", 0.0427, 0.7218, 0.431], ["S", "2a", 0.2643, 0.9697, 0.3248]], "relaxed_in": "r²SCAN+rVV10", "starting_structure": "a measured one from the Crystallography Open Database"}, "ground_state": {"method": "r²SCAN+rVV10", "program": "dft", "energy_above_hull_meV_per_atom": 157, "band_gap_eV": 4.1, "magnetic_order": "none"}, "notes_on_the_results": {"notes": ["The valence bands are as high at the zone-boundary point k = (0.5, 0, 0), to within 0.01 eV.", "Spin–orbit coupling doesn't change the gap in r²SCAN on this structure, and so is taken not to change HSE06's.", "The remaining notes are on the crystal's structure and ground state.", "Its volume ends 8% smaller than in the measured structure from which it began. The calculation leaves out thermal and zero-point expansion."]}, "run_times": {"this_property": ["HSE06 single point with band energies (68 atoms, 12 k-points, bands at 6 k-points): 59 s on 16 vCPUs (Intel Xeon).", "r²SCAN single point, 2 runs (68 atoms): 9 s (20 k-points) and 38 s (72 k-points) on 16 vCPUs (Intel Xeon).", "r²SCAN single point with band energies, 2 runs (68 atoms, 20 k-points): 30 s (bands at 22 k-points) and 74 s (bands at 75 k-points) on 16 vCPUs (Intel Xeon).", "r²SCAN+SOC single point with band energies (68 atoms, 20 k-points, with a search for the band edges over many further k-points): 5.0 min on 16 vCPUs (Intel Xeon).", "Together these used 2.3 vCPU-hours.", "Of these, the runs added for a study of the band edges with spin–orbit coupling (methods run: r²SCAN, r²SCAN+SOC) used 2.0 vCPU-hours.", "A calculation may also rest on runs that weren't added for it."]}}